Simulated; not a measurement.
{"formula": "Pt8Zn2Si", "space_group": "C2/m", "property": "plasma frequency and Fermi velocity", "method": {"name": "r²SCAN", "program": "The DFT code and BoltzTraP2 26.3.1", "known_error": "In our tests on 28 metals, its plasma frequencies missed the measured ones by 13% in the median and were mostly too high, most of all in the magnets Fe and FeSn, at 1.7 and 2.6 times the measured."}, "notes": ["BoltzTraP2 interpolated the bands from 2684 irreducible k-points. The sums over the Fermi surface are at 300 K, without spin–orbit coupling. The plasma frequency is Drude's, unscreened. All electrons are taken to have one mean free path λ, which isn't calculated. Correlations that make electrons heavier are left out."], "values": {"plasma_frequency_eV": 4.21, "rms_fermi_velocity_1e5_m_per_s": 4.36, "resistivity_times_mean_free_path_1e-16_ohm_m2": 13.1, "lowest_plasma_frequency_eV": 3.53, "highest_plasma_frequency_eV": 4.57, "resistivity_times_mean_free_path_along_best_axis_1e-16_ohm_m2": 11.1, "resistivity_times_mean_free_path_along_worst_axis_1e-16_ohm_m2": 18.3}, "structure": {"cell": {"a": 16.253, "b": 3.995, "c": 5.425, "beta": 108.18}, "sites": [["Pt", "4i", 0.109, 0, 0.4219], ["Pt", "4i", 0.1404, 0, 0.9588], ["Pt", "4i", 0.2844, 0, 0.6988], ["Pt", "4i", 0.4832, 0, 0.2463], ["Zn", "4i", 0.3143, 0, 0.2543], ["Si", "2a", 0, 0, 0]], "relaxed_in": "r²SCAN", "starting_structure": "a calculated one from the Alexandria database"}, "ground_state": {"method": "r²SCAN", "program": "dft", "energy_above_hull_meV_per_atom": 83, "magnetic_order": "none"}, "notes_on_the_results": {"notes": ["The plasma frequency is 4.57 eV at 24° from c, 4.44 along b and 3.53 at 23° from [101], with a root mean square of 4.21. On their own k-mesh, these sums have 0.54 states per eV and atom at the Fermi level.", "The resistivity times λ is 11.1 × 10⁻¹⁶ Ω m² at 24° from c, 11.9 along b and 18.3 at 23° from [101], with a harmonic mean of 13.1."]}, "run_times": {"this_property": ["r²SCAN single point with band energies, 9 runs (11 atoms, 240 k-points): from 7 s (bands at 137 k-points) to 53 s (bands at 895 k-points) on 16 vCPUs, summing to 4.0 min.", "BoltzTraP2, band interpolation and Boltzmann transport, 4 runs (11 atoms): from 5 s (6 bands, 137 irreducible k-points) to 60 s (8 bands, 2,684 irreducible k-points) on 4 vCPUs (AMD EPYC), summing to 80 s.", "Together these used 70 vCPU-minutes."]}}